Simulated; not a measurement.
{"formula": "Ba3Ir(CN)3", "space_group": "P6_3/m", "property": "effective masses", "method": {"name": "r²SCAN without spin–orbit coupling or phonons, as the bare bands' conductivity masses, averaged over each edge's carriers at 300 K", "program": "The DFT code and BoltzTraP2 26.3.1", "known_error": "In our tests against HSE06 with spin–orbit coupling, r²SCAN's mean masses were 8% off for the electrons of 12 semiconductors and 13% off for the holes of nine, which were mostly too light."}, "notes": ["A carrier's mass is the harmonic mean over directions.", "The distance to the next band is the least at one k-point, among the states within 0.1 eV of the edge."], "structure": {"cell": {"a": 9.267, "c": 5.793}, "sites": [["Ba", "6h", 0.3757, 0.0715, 0.25], ["Ir", "2c", "1/3", "2/3", 0.25], ["C", "6h", 0.1477, 0.6994, 0.25], ["N", "6h", 0.0303, 0.7262, 0.25]], "relaxed_in": "r²SCAN", "starting_structure": "a calculated one from the Materials Project"}, "values": {"electron_mass_mₑ": 0.64, "electron_masses_by_direction_mₑ": {"in the ab plane": 0.5, "along c": 1.5}, "electron_density_of_states_mass_mₑ": 0.7, "effective_density_of_conduction_states_at_300_K_per_cm3": 1.5e+19, "conduction_bottom_at": "Γ", "distance_to_the_next_conduction_band_eV": 0.58, "hole_mass_mₑ": 1.7, "hole_masses_by_direction_mₑ": {"in the ab plane": 3.4, "along c": 0.86}, "hole_density_of_states_mass_mₑ": 4.9, "effective_density_of_valence_states_at_300_K_per_cm3": 2.8e+20, "valence_top_at": "H", "distance_to_the_next_valence_band_eV": 0.0}, "ground_state": {"method": "r²SCAN", "program": "dft", "energy_above_hull_meV_per_atom": 0, "magnetic_order": "none"}, "notes_on_the_results": {"notes": ["Two bands meet at the valence top.", "The remaining notes are on the crystal's structure and ground state.", "At its size, the gap in r²SCAN is typically 20 to 40% too narrow, by our tests, and can be under half the real one."]}, "run_times": {"this_property": ["r²SCAN single point with band energies, 6 runs (20 atoms, 96 k-points): from 11 s (bands at 20 k-points) to 30 s (bands at 320 k-points) on 16 vCPUs (AMD EPYC), summing to 2.0 min.", "r²SCAN single point with band energies (20 atoms, 96 k-points, bands at 1 k-point): 13 s on 4 vCPUs (AMD EPYC).", "BoltzTraP2, band interpolation and Boltzmann transport (20 atoms, 3 bands, 452 irreducible k-points): 11 s on 4 vCPUs (AMD EPYC).", "Together these used 34 vCPU-minutes."]}}